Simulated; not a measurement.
{"formula": "C20H20N4", "space_group": "P-1", "property": "spin–orbit splittings at the band edges", "method": {"name": "r²SCAN with spin–orbit coupling", "program": "dft", "known_error": "In our tests on 11 semiconductors with no atom heavier than tellurium, r²SCAN's split-off energies were typically 5% under the measured ones (in Carrier and Wei, arXiv:cond-mat/0403409), while its gaps are usually too narrow, and its spin splittings have had only one test against measurement (Sakano et al., arXiv:1205.3005)."}, "notes": ["The bands, and so the gap, were made self-consistent with spin–orbit coupling, with no atom moved.", "The crystal has an inversion, which with time reversal keeps every level twofold, so no band's spins are split.", "Coordinates of k are in the reciprocal axes of the conventional cell.", "The remaining notes are on the crystal's structure and ground state.", "In a crystal of molecules, the gap in r²SCAN+rVV10 was typically 35 to 45% narrower than by G₀W₀ in our tests."], "values": {"r²SCAN_gap_without_the_coupling_eV": 2.88, "r²SCAN_gap_with_the_coupling_eV": 2.88, "valence_top_at": "zone-boundary point k = (0.5, 0.5, 0.5)", "conduction_bottom_at": "zone-boundary point k = (0.5, 0.5, 0.5)", "valence_spin_splitting_meV": 0, "valence_spin_splitting_coefficient_α_eV_Å": 0, "conduction_spin_splitting_meV": 0, "conduction_spin_splitting_coefficient_α_eV_Å": 0}, "structure": {"cell": {"a": 6.458, "b": 8.005, "c": 8.555, "alpha": 82.53, "beta": 69.73, "gamma": 72.8}, "sites": [["C", "2i", 0.0019, 0.172, 0.0153], ["C", "2i", 0.1972, 0.0155, 0.0265], ["C", "2i", 0.2749, 0.8343, 0.3738], ["C", "2i", 0.2917, 0.7102, 0.1092], ["C", "2i", 0.3013, 0.3987, 0.6412], ["C", "2i", 0.3162, 0.2837, 0.3874], ["C", "2i", 0.3705, 0.8366, 0.4955], ["C", "2i", 0.3895, 0.7186, 0.2431], ["C", "2i", 0.3988, 0.3972, 0.762], ["C", "2i", 0.4167, 0.2804, 0.5119], ["H", "2i", 0.0678, 0.2855, 0.9656], ["H", "2i", 0.1204, 0.7975, 0.8577], ["H", "2i", 0.1109, 0.9243, 0.3776], ["H", "2i", 0.138, 0.4906, 0.6459], ["H", "2i", 0.2214, 0.5963, 0.1385], ["H", "2i", 0.2794, 0.0449, 0.1075], ["H", "2i", 0.2823, 0.9279, 0.5961], ["H", "2i", 0.3261, 0.9899, 0.9009], ["H", "2i", 0.3089, 0.4876, 0.8632], ["H", "2i", 0.4347, 0.6832, -0.0098], ["N", "2i", 0.1104, 0.8628, 0.0936], ["N", "2i", 0.2313, 0.2906, 0.2867]], "relaxed_in": "r²SCAN+rVV10", "starting_structure": "a measured one from the Crystallography Open Database"}, "ground_state": {"method": "r²SCAN+rVV10", "program": "dft", "energy_above_hull_meV_per_atom": 202, "magnetic_order": "none"}, "notes_on_the_results": {"notes": ["Without the coupling, neither edge is a threefold level that lies clear of the other bands, so no split-off energy is given."]}, "run_times": {"this_property": ["r²SCAN single point, 2 runs (44 atoms): 6 s (32 k-points) and 18 s (120 k-points) on 16 vCPUs (AMD EPYC).", "r²SCAN single point with band energies, 2 runs (44 atoms, 32 k-points): 9 s (bands at 24 k-points) and 24 s (bands at 132 k-points) on 16 vCPUs (AMD EPYC).", "r²SCAN+SOC single point with band energies (44 atoms, 32 k-points, with a search for the band edges over many further k-points): 14 s on 16 vCPUs (AMD EPYC).", "Together these used 19 vCPU-minutes."]}}